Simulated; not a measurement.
{"formula": "La2WO6", "space_group": "Pbca", "property": "orbital make-up of the electronic states", "method": {"name": "r²SCAN, with Löwdin's projections of the states", "program": "our DFT code", "known_error": "In our tests on 61 crystals, our DFT code and VASP agreed within 0.05 eV on a centre and 1 point on a share nine times in ten, but another choice of orbitals often changes a share by 10 to 60% of itself, and typically moves a centre by 0.1 eV, or by 0.3 for an early metal's d and 0.7 for a metal's p."}, "notes": ["Our DFT code projects the states on free atoms' orbitals, made orthogonal by Löwdin's method, and our own script averages over energy, so counts and shares are approximate.", "A shell's centre is the mean energy of the middle 80% of its filled states, over all its element's atoms, and its marks are the means around their 10% and 90% points. Its count includes its share of the bonds, so a formally empty shell has one too.", "What a shell has below the lowest energy that is counted, as in the 2s bands of N, O and F, is left out, so its count can be short.", "Energies are from the valence-band top, and states are counted down to −12 eV. A shell may have gaps between its marks, so its centre is a mean and needn't be a level. Weight in a distant band can pull a mark far out, and the centre too.", "The shares of the highest filled and the lowest empty state are means over any states that are degenerate with them. Those within 0.3 eV can differ, since a flatter band nearby can outweigh that state.", "The rest of the states lies in shells that aren't named, such as most elements' outer s, or in no orbital, as between the atoms. Most metals' empty p shells aren't projected on, so their neighbours' counts and shares take in part of that weight.", "The d shell of La is wide enough to take in part of the neighbours' states, so its weight in the filled states can be too high.", "The f shell of La is empty in the free atom, so its count is mixed in from other states, and its weight in the filled states depends much on the projection.", "r²SCAN puts the empty f levels of La too low, so their share of the lowest empty states can be too high.", "These states are calculated without spin–orbit coupling, which would split W 5d.", "The remaining notes are on the crystal's structure and ground state.", "In a wide-gap oxide of Ti, V, Nb, Ta, Mo or W, the gap in r²SCAN is typically 0 to 15% below the measured edge of absorption, by our tests."], "structure": {"cell": {"a": 5.716, "b": 16.141, "c": 11.312}, "sites": [["La", "8c", 0.0601, 0.238, 0.1366], ["La", "8c", 0.0891, 0.0639, 0.3621], ["W", "8c", 0.0931, 0.1213, 0.8756], ["O", "8c", 0.0734, 0.0221, 0.7953], ["O", "8c", 0.0969, 0.6075, 0.5], ["O", "8c", 0.1309, 0.5865, 0.9492], ["O", "8c", 0.1584, 0.6643, 0.7333], ["O", "8c", 0.1435, 0.2358, 0.9206], ["O", "8c", 0.1815, 0.6484, 0.2359]], "relaxed_in": "r²SCAN", "starting_structure": "a calculated one from the Alexandria database"}, "values": {"filled_shells": {"La 5d": {"electrons_per_atom": 1.1, "centre_eV": -2.17, "lower_mark_eV": -4.3, "upper_mark_eV": -0.7}, "La 4f": {"electrons_per_atom": 0.2, "centre_eV": -1.19, "lower_mark_eV": -3.3, "upper_mark_eV": -0.3}, "W 5d": {"electrons_per_atom": 3.0, "centre_eV": -4.02, "lower_mark_eV": -4.8, "upper_mark_eV": -2.8}, "O 2p": {"electrons_per_atom": 4.8, "centre_eV": -1.87, "lower_mark_eV": -4.2, "upper_mark_eV": -0.4}}, "shares_within_0.3_eV_of_the_valence_band_top_percent": {"O 2p": 90, "La 4f": 3, "La 5d": 2, "W 5d": 1, "the rest": 4}, "shares_within_0.3_eV_of_the_conduction_band_bottom_percent": {"W 5d": 60, "O 2p": 24, "La 5d": 9, "La 4f": 4, "the rest": 4}, "shares_of_the_highest_filled_state_percent": {"O 2p": 90, "La 4f": 3, "La 5d": 3, "W 5d": 1, "the rest": 4}, "shares_of_the_lowest_empty_state_percent": {"W 5d": 60, "O 2p": 22, "La 5d": 9, "La 4f": 5, "the rest": 4}}, "ground_state": {"method": "r²SCAN", "program": "our DFT code", "energy_above_hull_meV_per_atom": 12, "magnetic_order": "none"}, "notes_on_the_results": {"notes": ["The remaining notes are on the crystal's structure and ground state.", "The crystal lies 12 meV per atom above another structure of this formula, one from the Materials Project in space group P2_12_12_1."]}, "run_times": {"this_property": ["Our DFT code, r²SCAN single point with density of states (72 atoms, 45 k-points, 200-point k-mesh for the density of states): 11 min on 16 vCPUs (Intel Xeon)."]}}